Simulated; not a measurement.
{"material": "amorphous La₂Hf₂O₇", "defect": "Mg in place of La", "method": "These results are calculated by density functional theory, in the hybrid HSE06 unless a key names another functional. The film is modelled by 6 periodic cells, with no surface, which were chosen from 8 for a low energy and a wide gap. First the learned potential PET-MAD-S 1.6 quenched them from the melt at about 80 K/ps, with springs to keep hot anions from pairing. r²SCAN then aged each by keeping whichever of over 100 local disturbances lowered it, and r²SCAN+rVV10 relaxed it to zero stress. Plain r²SCAN then relaxed its atoms once more. Each site is a random La atom of a cell. The film only relaxes about the defect, and isn't melted or annealed with it, so an impurity that was there during growth may be bonded otherwise. Our plane-wave PAW DFT code relaxed each charge at fixed volume and spin, first in r²SCAN (500 eV) from distorted starts and from the neighbouring charges' structures, and then in HSE06 (450 eV) from the best of those, at Γ. Spin–orbit coupling and zero-point motion are left out. Charged cells have Kumagai and Oba's correction, and vertical levels that of Gake et al., both in our own code, with the film's dielectric constants from perturbation theory in r²SCAN, at Γ in one to three of its cells.", "known_error": "In our tests, mostly on vacancies, H and main-group guests in oxides and nitrides, a site's thermodynamic level in HSE06 moved by 0.05 eV in VASP at the same structures (root mean square), by 0.2 in a cell four times as large, and by 0.2 with 60% more starts, which moved a mean of six sites by 0.1. Most hardly moved, and a few by 1 eV or more. Those starts moved HSE06's vertical levels by 0.4 eV, and formation energies in both HSE06 and r²SCAN by 0.2, apart from two sites in Si₃N₄. Where we compared them, HSE06's gaps of such cells lay from about 1.5 eV under measured ones (SiO₂ and AlN) to about 1 over (Nb₂O₅), so whether a level near an edge is in a real film's gap isn't settled.", "check_against_measurements": "In HSE06, eleven vertical levels in amorphous oxides were 0.9 eV from measured absorption, photoemission and detrapping energies (root mean square), which misses our bar of 0.6, though an absorption also has the attraction that these leave out. The error in a change was 1.2 eV, against 2.1 for predicting none. HSE06's thermodynamic levels in two silicate glasses failed against redox potentials in melts: under 80% of pairs were in order, and changes were worse than predicting none. A melt compensates each charge and these cells don't, and the errors follow the defect's charge, by about 1 eV for each unit.", "definitions": "A level is the Fermi level at which two relaxed charges are equal in energy, whatever barrier lies between them. A vertical level keeps the atoms of its first charge, and has no attraction between electron and hole. Each method's edges are its own highest filled and lowest empty levels of the same cell with nothing added. They can be tail states, and they and the film's own traps can lie on the miscoordinated atoms that a fast quench leaves. U is the level at which a charge gains an electron less that at which it loses one. It is given only at sites where every carrier is on or beside the defect, and the spin on the Mg changes in both steps with no bond between anions made or broken, so its mean needn't be the difference of the mean levels. A carrier counts as spread if under about half of it lies in a sphere of 15 atoms' volume. So small a cell can't hold a shallow, hydrogen-like state. A state with no unpaired electron is spin-restricted. Each method has its own state of each charge, which is the lowest that it found, except that one with a spread carrier has to be 0.7 eV lower to count, and one with a carrier trapped elsewhere 0.5 eV. Charges that weren't tried can be lower, as the film itself can trap further carriers. A bond is any contact within 0.45 Å of the covalent radii's sum that no third atom bridges at over 80°. Formation energies have the Fermi level at the method's own valence edge, and exchange atoms with hcp Mg and double hcp La. They leave out what the glass itself gained, where undoing the defect shows a gain. If the Mg held all the change, its formal valence would be the charge plus 3.", "charges_tried": ["0", "−1"], "sites": 6, "levels": [{"charges": "0/−1", "above_valence_edge_in_hse06_ev": {"mean": 0.92, "standard_deviation": 0.26, "sites": 6}, "below_conduction_edge_in_hse06_ev": {"mean": 4.41, "standard_deviation": 0.23, "sites": 6}, "above_valence_edge_by_site_in_hse06_ev": [1.07, 0.71, 0.68, 0.92, 1.37, 0.77], "above_valence_edge_in_r2scan_ev": {"mean": 0.22, "standard_deviation": 0.26, "sites": 6}, "notes_on_hse06": ["At all 6 sites the spin changes on the atoms beside the Mg, and hardly on the Mg itself."]}], "vertical_levels": [{"from_charge": "0", "to_charge": "−1", "above_valence_edge_in_hse06_ev": {"mean": 2.72, "standard_deviation": 0.41, "sites": 6}, "below_conduction_edge_in_hse06_ev": {"mean": 2.62, "standard_deviation": 0.35, "sites": 6}, "above_valence_edge_by_site_in_hse06_ev": [2.79, 2.29, 2.36, 2.73, 3.44, 2.67]}], "states_in_hse06": [{"charge": "0", "sites_by_where_its_carriers_lie": {"on or beside the defect": 6}, "sites_where_it_is_the_lowest_of_the_charges_tried_somewhere_in_the_gap": 6, "sites_by_unpaired_electrons": {"1": 6}, "sites_by_element_with_most_spin": {"O": 6}, "spin_on_the_added_Mg_where_the_state_has_unpaired_electrons": {"mean": -0.01, "standard_deviation": 0.0, "sites": 6}, "bonds_of_the_added_Mg": {"O": {"mean_number": 4.7, "mean_length_angstrom": 2.07}}, "formation_energy_in_r2scan_ev": {"mean": 5.01, "standard_deviation": 0.54, "sites": 6}}, {"charge": "−1", "sites_where_it_is_the_lowest_of_the_charges_tried_somewhere_in_the_gap": 6, "sites_by_unpaired_electrons": {"0": 6}, "bonds_of_the_added_Mg": {"O": {"mean_number": 4.2, "mean_length_angstrom": 2.06}}, "formation_energy_in_r2scan_ev": {"mean": 5.23, "standard_deviation": 0.56, "sites": 6}}], "film": {"cells": 6, "atoms_in_a_cell": {"Hf": 20, "La": 20, "O": 70}, "atoms_of_all_its_cells_by_number_of_bonds_in_r2scan": {"Hf": {"5": 11, "6": 97, "7": 12}, "La": {"5": 4, "6": 22, "7": 49, "8": 41, "9": 4}, "O": {"2": 1, "3": 117, "4": 283, "5": 19}}, "density_in_r2scan_rvv10_g_per_cm3": 7.65, "static_dielectric_constant_in_r2scan": 21.95, "electronic_dielectric_constant_in_r2scan": 4.19, "gap_in_hse06_ev": 5.33, "gap_in_r2scan_ev": 4.24, "cells_found_to_trap_one_hole_stably_with_nothing_added_in_hse06": "6 of 6", "level_of_that_hole_above_valence_edge_in_hse06_ev": {"mean": 0.78, "standard_deviation": 0.09, "sites": 6}, "cells_found_to_trap_one_electron_stably_with_nothing_added_in_hse06": "6 of 6", "level_of_that_electron_above_valence_edge_in_hse06_ev": {"mean": 4.6, "standard_deviation": 0.2, "sites": 6}}, "run_times": ["a batch of r²SCAN relaxations in our DFT code, 53 runs (110 atoms): 16 to 774 s each on 16 vCPUs (AMD EPYC, Intel Xeon).", "a batch of HSE06 relaxations in our DFT code, 26 runs (110 atoms): 64 to 1,881 s each on 16 vCPUs (AMD EPYC).", "a batch of HSE06 single points in our DFT code, 6 runs (110 atoms): 57 to 290 s each on 16 vCPUs (AMD EPYC)."]}